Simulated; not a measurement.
{"formula": "PrMnB4", "space_group": "Pbam", "property": "magnetic moments under pressure", "method": {"name": "r²SCAN, from cells of slightly less and more volume with the shape and atoms relaxed, at 0 K", "program": "our DFT code", "known_error": "In our tests of r²SCAN on three strongly magnetic metals, the net moment's fall with pressure was within 12% of the measured one in two of them, but three times too small in YFe₂, and in 29 crystals whose d ln m/d ln V was 1 or more, another meta-GGA found no magnetic order in half, and typically differed by a factor of two in the rest; none of those tests used our PAW files with 4f in the core."}, "notes": ["The remaining notes are on the crystal's structure and ground state.", "A real form can lie above another if it is made at high pressure or temperature. DFT can also misrank two forms, as r²SCAN puts rutile above anatase, and hcp Co above bcc.", "Pr is calculated as trivalent, with its 4f electrons held in the core, so their moment and levels are left out. Its PAW file is pslibrary's, regenerated with an added f projector that was set by agreement with VASP.", "r²SCAN can give a metal moments that are too large, or that the real one lacks, and can choose the wrong order."], "caution": "The crystal's structure or ground state is in some doubt; see the notes after the results.", "values": {"log_moment_slope_with_log_volume": 1.93, "hydrostatic_bulk_modulus_GPa": 163}, "structure": {"cell": {"a": 6.089, "b": 11.819, "c": 3.568}, "sites": [["Pr", "4g", 0.1249, 0.1515, 0], ["Mn", "4g", 0.1311, 0.4149, 0], ["B", "4h", 0.0216, 0.6872, 0.5], ["B", "4h", 0.1106, 0.5453, 0.5], ["B", "4h", 0.1422, 0.9668, 0.5], ["B", "4h", 0.2211, 0.8175, 0.5]], "relaxed_in": "r²SCAN", "starting_structure": "a calculated one from the Materials Project"}, "ground_state": {"method": "r²SCAN", "program": "our DFT code", "energy_above_hull_meV_per_atom": 60, "magnetic_order_without_4f_moments": "antiferromagnetic"}, "notes_on_the_results": {"notes": ["With 2% less and more volume (steps of 0.02 in ln V), and the shape and atoms relaxed, in the same magnetic order, the pressure changes by +3.42 and −3.11 GPa, which is a bulk modulus of 163 GPa. Each 1% of volume changes a by 0.27%, b by 0.28% and c by 0.44%.", "The integral of the spin density's size, which is 0.55 μB per atom, changes by −3.90% when squeezed and by +3.82% when stretched, so d ln m/d ln V is 1.93.", "The remaining notes are on the crystal's structure and ground state.", "Another structure of this formula, one built by analogy with a form of PrNiB₄, in space group I4/mmm, lies 22 meV per atom below the crystal."]}, "run_times": {"this_property": ["Our DFT code, r²SCAN relaxation in a fixed cell, 7 runs (48 atoms, 192 k-points, spin-polarised): from 83 s (4 steps) to 5.0 min (3 steps) on 16 vCPUs (Intel Xeon), summing to 21 min."]}}